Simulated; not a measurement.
{"formula": "Ba2BiScO6", "space_group": "Fm-3m", "property": "surface energy and band edges", "of": {"face": "(3 1 1)", "termination": "half a plane of Bi, with BaO3 at 0.63 Å beneath it as cut"}, "method": {"name": "r²SCAN on a slab, with HSE06 for the band edges that are marked so", "program": "dft", "known_error": "In our tests on ten faces, ionisation energies were on average 0.4 eV off in HSE06 and 0.8 in r²SCAN, and up to 1.1 and 1.7 too low (MgO), and seven faces' affinities 0.3 and 0.4 eV off on average, and up to 0.9 and 1.2; the surface energy is untested."}, "notes": ["The band edges are the crystal's own, and leave out the face's states in the gap.", "The cut leaves half of one plane on each side, and a face that ends in a whole plane can have very different values.", "The cut breaks 24.0 Ba–O (2.96 Å), 5.1 Bi–O (2.09 Å) and 3.4 Sc–O (2.10 Å) bonds per nm², for the two new faces together.", "The slab is bare and stoichiometric. A learned potential (PET-OMat) chose its cut and starting positions, from which r²SCAN relaxed it, with its middle held. A reconstruction may have been missed.", "The remaining notes are on the crystal's structure and ground state.", "The gap in r²SCAN is typically 20 to 30% too narrow, by our tests."], "structure": {"cell": {"a": 8.383}, "sites": [["Ba", "8c", 0.25, 0.25, 0.25], ["Bi", "4a", 0, 0, 0], ["Sc", "4b", 0.5, 0.5, 0.5], ["O", "24e", 0.2499, 0, 0]], "relaxed_in": "r²SCAN", "starting_structure": "a calculated one from the Alexandria database", "slab": {"atoms": 140, "thickness_A": 17.7, "surface_cell": {"a": 5.93, "b": 19.66, "gamma": 90.0}}}, "values": {"surface_energy_J_per_m2": 1.07, "ionisation_energy_eV": 5.22, "electron_affinity_eV": 2.84, "ionisation_energy_hse06_eV": 5.95, "electron_affinity_hse06_eV": 2.48, "gap_at_face_eV": 1.41, "filled_surface_states_above_valence_top_eV": 0.97, "tensile_surface_stress_averaged_over_directions_N_per_m": 0.1, "outer_atoms_move_out_from_slab_middle_A": {"Bi": 0.02}}, "ground_state": {"method": "r²SCAN", "program": "dft", "energy_above_hull_meV_per_atom": 0, "magnetic_order": "none"}, "notes_on_the_results": {"notes": ["Relaxing forms new O–O bonds of 1.50 Å.", "The values leave out spin–orbit coupling, which takes the crystal's gap from 2.38 to 2.41 eV, and can move both band edges."]}, "run_times": {"this_property": ["The learned potential PET-OMat, first guess at the structure, which DFT may not use (10 atoms): 9 s on 4 vCPUs (AMD EPYC).", "The learned potential PET-OMat, screening and relaxations of candidate slabs, 3 runs (at most 128 atoms): from 38 s (1 face) to 6.0 min (8 faces) on 16 vCPUs, summing to 7.6 min.", "r²SCAN single point, 9 runs (cell with vacuum): from 9 s (50 atoms, 16 k-points) to 3.4 min (140 atoms, 8 k-points) on 16 vCPUs, summing to 12 min.", "r²SCAN single point, 9 runs: from 10 s (10 atoms, 96 k-points) to 3.8 min (10 atoms, 1,560 k-points) on 4 vCPUs (Intel Xeon), summing to 7.8 min.", "r²SCAN relaxation in a fixed cell, 6 runs (cell with vacuum): from 7 s (30 atoms, 9 k-points, 5 steps) to 2.4 min (140 atoms, 3 k-points, 8 steps) on 16 vCPUs, summing to 5.3 min.", "r²SCAN single point with band energies, 3 runs (cell with vacuum): from 19 s (50 atoms, 25 k-points, bands at 17 k-points) to 5.5 min (140 atoms, 8 k-points, bands at 13 k-points) on 16 vCPUs, summing to 6.3 min.", "r²SCAN single point with band energies (10 atoms, 4×4×4 k-mesh, bands at 1 k-point): 6 s on 4 vCPUs (Intel Xeon).", "HSE06 single point (10 atoms, 4×4×4 k-mesh): 11 s on 16 vCPUs (AMD EPYC).", "HSE06 single point, 3 runs (cell with vacuum): from 14 s (30 atoms, 9 k-points) to 6.2 min (100 atoms, 3 k-points) on 16 vCPUs, summing to 7.0 min.", "Together these used 11 vCPU-hours.", "These runs were for 4 cuts of its faces together."]}}